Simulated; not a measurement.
{"formula": "Ca2Ge", "space_group": "Pnma", "property": "surface energy and band edges", "of": {"face": "(0 0 1)", "termination": "Ca, with Ge at 0.66 Å beneath it as cut"}, "method": {"name": "r²SCAN on a slab, with HSE06 for the band edges that are marked so", "program": "dft", "known_error": "In our tests on ten faces, ionisation energies were on average 0.4 eV off in HSE06 and 0.8 in r²SCAN, and up to 1.1 and 1.7 too low (MgO), and seven faces' affinities 0.3 and 0.4 eV off on average, and up to 0.9 and 1.2; the surface energy is untested."}, "notes": ["The band edges are the crystal's own, and leave out the face's states in the gap.", "The cut breaks 5.4 Ca–Ge (2.99 Å) bonds per nm², besides 16.2 Ca–Ca (3.54 to 3.74 Å) and 10.8 Ca–Ge (3.58 Å) contacts, for the two new faces together.", "The slab is bare and stoichiometric. A learned potential (PET-OMat) chose its cut and starting positions, from which r²SCAN relaxed it, with its middle held. A reconstruction may have been missed."], "values": {"surface_energy_J_per_m2": 0.72, "ionisation_energy_eV": 2.61, "electron_affinity_eV": 2.0, "ionisation_energy_hse06_eV": 2.65, "electron_affinity_hse06_eV": 1.91, "gap_at_face_eV": 0.33, "empty_surface_states_below_conduction_bottom_eV": 0.28, "tensile_surface_stress_averaged_over_directions_N_per_m": -0.2, "outer_atoms_move_out_from_slab_middle_A": {"Ca": -0.17}}, "structure": {"cell": {"a": 7.654, "b": 4.832, "c": 9.015}, "sites": [["Ca", "4c", 0.0188, 0.25, 0.1768], ["Ca", "4c", 0.1531, 0.25, 0.5757], ["Ge", "4c", 0.2536, 0.25, 0.8966]], "relaxed_in": "r²SCAN", "starting_structure": "a calculated one from the Materials Project", "slab": {"atoms": 36, "thickness_A": 27.0, "surface_cell": {"a": 4.83, "b": 7.65, "gamma": 90.0}}}, "ground_state": {"method": "r²SCAN", "program": "dft", "energy_above_hull_meV_per_atom": 0, "magnetic_order": "none"}, "notes_on_the_results": {"notes": ["The remaining notes are on the crystal's structure and ground state.", "At its size, the gap in r²SCAN is typically 20 to 40% too narrow, by our tests, and can be under half the real one."]}, "run_times": {"this_property": ["The learned potential PET-OMat, first guess at the structure, which DFT may not use (12 atoms): 11 s on 4 vCPUs (Intel Xeon).", "The learned potential PET-OMat, screening and relaxations of candidate slabs, 3 runs (at most 128 atoms): from 44 s (1 face) to 4.7 min (13 faces) on 16 vCPUs, summing to 6.6 min.", "r²SCAN relaxation in a fixed cell, 8 runs (cell with vacuum): from 19 s (24 atoms, 15 k-points, 4 steps) to 37 s (36 atoms, 15 k-points, 5 steps) on 16 vCPUs (AMD EPYC), summing to 3.5 min.", "r²SCAN single point, 8 runs: from 18 s (12 atoms, 108 k-points) to 57 s (24 atoms, 24 k-points, cell with vacuum) on 4 vCPUs (AMD EPYC), summing to 3.8 min.", "r²SCAN single point, 7 runs (cell with vacuum): from 13 s (24 atoms, 18 k-points) to 30 s (36 atoms, 24 k-points) on 16 vCPUs (AMD EPYC), summing to 2.4 min.", "r²SCAN single point with band energies, 4 runs (36 atoms, cell with vacuum): from 42 s (24 k-points, bands at 18 k-points) to 57 s (24 k-points, bands at 22 k-points) on 16 vCPUs (AMD EPYC), summing to 3.3 min.", "r²SCAN single point with band energies, 2 runs (12 atoms, bands at 1 k-point): 10 s (54 k-points) and 14 s (72 k-points) on 4 vCPUs (AMD EPYC).", "HSE06 single point with band energies (12 atoms, 54 k-points, bands at 3 k-points): 25 s on 16 vCPUs (AMD EPYC).", "HSE06 single point, 4 runs (24 atoms, cell with vacuum): from 40 s to 73 s (both of those: 8 k-points) on 16 vCPUs (AMD EPYC), summing to 4.0 min.", "Together these used 5.7 vCPU-hours.", "These runs were for 4 cuts of its faces together."]}}